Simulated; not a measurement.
{"formula": "Ni2HfSn", "space_group": "Fm-3m", "property": "electron–phonon coupling and superconductivity", "method": {"name": "Harmonic phonons and their coupling to the electrons by linear response in PBEsol, with spin–orbit coupling, and then the isotropic Eliashberg equations, with an assumed μ* of 0.13, the conventional value (arXiv:cond-mat/9604124), which we take at the phonons' root mean square energy", "program": "dft", "known_error": "In our tests on 11 heavy superconductors it gave 0.4 to 3.4 times the measured transition temperatures, and typically 0.8 times."}, "notes": ["The mesh of phonons stands for a supercell 13 Å wide. The electrons' smearing of 0.4 eV, with which the phonons were calculated, can hide a weak charge-density wave. For the sums over the Fermi surface, the phonons and their coupling were interpolated onto a much denser mesh.", "In our test, V and two compounds of Ni got three to five times their measured transitions, and other crystals that are rich in V, Cr or Ni may too.", "Our own script gets the gap at 0 K, which is Δ and not 2Δ, from the isotropic transition by Mitrović's fit, the coherence length from that gap, and the penetration depth from λ and the plasma energy, as means over directions for a crystal without defects.", "It's in PBEsol since we don't run r²SCAN's linear response with spin–orbit coupling.", "The remaining notes are on the crystal's structure and ground state.", "A real form can lie above another if it is made at high pressure or temperature. DFT can also misrank two forms, as r²SCAN puts rutile above anatase, and hcp Co above bcc."], "caution": "Some of these results are doubtful; see the notes after them.", "values": {"electron_phonon_coupling_lambda": 0.54, "lambda_by_the_element_that_moves": {"Ni": 0.32, "Hf": 0.11, "Sn": 0.11}, "three_lowest_branches_share_of_lambda_percent": 64, "most_strongly_coupled_share_of_the_zone_that_gives_half_of_lambda_percent": 41, "superconducting_temperature_K": 1.0, "superconducting_temperature_at_other_mu_star_K": {"0.10": 1.7, "0.16": 0.59}, "superconducting_temperature_anisotropic_K": 1.1, "superconducting_temperature_by_mcmillans_formula_K": 1.2, "superconducting_temperature_by_allen_and_dynes_formula_K": 1.2, "superconducting_gap_meV": 0.16, "gap_spread_percent": 55, "london_penetration_depth_nm": 60, "coherence_length_nm": 380, "sommerfeld_coefficient_with_phonon_enhancement_mJ_per_K2_per_mol_of_formula_units": 7.0, "states_of_both_spins_at_fermi_level_per_eV_per_atom": 0.48, "plasma_energy_eV": 4.1, "root_mean_square_fermi_speed_1e6_m_per_s": 0.45, "coupling_weighted_logarithmic_mean_phonon_energy_meV": 9.8, "coupling_weighted_root_mean_square_phonon_energy_meV": 12, "lambda_times_mean_square_phonon_energy_meV2": 76, "phonon_energy_below_which_half_of_lambda_lies_meV": 9.1, "highest_phonon_energy_meV": 24}, "measured": ["Measured: Sommerfeld coefficient 1.59 mJ/(K²·mol of atoms) (Heusler)."], "structure": {"cell": {"a": 6.227}, "sites": [["Ni", "8c", 0.25, 0.25, 0.25], ["Hf", "4a", 0, 0, 0], ["Sn", "4b", 0.5, 0.5, 0.5]], "relaxed_in": "r²SCAN", "starting_structure": "a measured one from the Crystallography Open Database"}, "ground_state": {"method": "r²SCAN", "program": "dft", "energy_above_hull_meV_per_atom": 71, "magnetic_order": "none"}, "notes_on_the_results": {"notes": ["The values aren't for the structure given, but for the one to which it relaxes again in PBEsol without spin–orbit coupling, where its volume is 1.3% smaller.", "The anisotropic transition temperature is from equations that let the gap vary over the Fermi surface, and follow the density of states away from the Fermi level. At a quarter of that temperature, the middle 90% of the states at the Fermi level have gaps of 0.10 to 0.19 meV, a spread of 55% of their mean.", "With an eighth of the points on the mesh for the Fermi surface, λ comes out within 1%, and the transition within 0.1 K. The full mesh's density of states is within 3% of the converged one. The phonons' own mesh wasn't refined. The phonons were calculated directly at none of the wavevectors that would double the primitive cell, so an instability there could be missed.", "The remaining notes are on the crystal's structure and ground state.", "Another structure of this formula, one from OQMD in space group P6_3/mmc, lies 25 meV per atom below the crystal."]}, "run_times": {"this_property": ["PBEsol single point (4 atoms, 5×5×5 k-mesh): 4 s on 4 vCPUs (AMD EPYC).", "PBEsol relaxation, 2 runs (4 atoms): 6 s (9×9×9 k-mesh, 5 steps) and 9 s (15×15×15 k-mesh, 4 steps) on 4 vCPUs (AMD EPYC).", "PBEsol+SOC DFPT electron–phonon coupling with its ground state, Boltzmann resistivity and Eliashberg equations (4 atoms, 9×9×9 k-mesh, 3×3×3 q-mesh, 22×22×22 fine k- and q-mesh): 22 min on 60 vCPUs (Intel Xeon).", "Together these used 22 vCPU-hours."]}}